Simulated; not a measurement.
{"material": "amorphous Si₀.₈P₀.₂O₂.₁ on monolayer MoSe₂", "family": "amorphous insulators on monolayer channels", "design": {"channel": "MoSe2", "host": "Si", "guest": "P", "share": 0.2, "nitrogen": 0}, "what": "one periodic stack of amorphous Si₀.₈P₀.₂O₂.₁ and monolayer MoSe₂, with two interfaces", "formula": "Mo12H8O88P8Se24Si32", "method": "A stack is periodic, with one perfect trigonal prismatic sheet of 12 formula units between the two faces of a film of the insulator. The film was melted and quenched alone by the learned potential PET-MAD, with every mass set to 25 u, and four hydrogens on each face, which extra anions balance (two H₂O in an oxide). Restraints kept it within 21 Å, the anions apart, and each hydrogen on an anion near its face. That potential, with D3's dispersion, laid the sheet on the film and set the stack's height. Then r²SCAN+rVV10 relaxed its atoms for up to about eight steps at Γ, and r²SCAN at one other k-point lined up the sheet and the film's middle by the potentials at their atoms. The insulator's edges are medians over 6 cells of the glass alone, which PET-MAD quenched and r²SCAN relaxed. They are from PBE0 with 1/ε∞ of exact exchange, in one snapshot of PET-MAD's zero-point and 300 K vibrations. The sheet is cut from the 2H crystal, as r²SCAN+rVV10 relaxes that. Its edges are the free sheet's in HSE06, each moved as spin–orbit coupling moves r²SCAN's. The code is our DFT code, but for the crystal, the spin–orbit shifts and the glass's ε∞, which are VASP's.", "check_against_measurements": {"summary": "This method failed its check, against 20 barriers for holes by photoemission on MoS₂ and WS₂ of one or more layers. A change of insulator was 1.31 eV off (root mean square), where 0.5 was allowed and predicting no change gives 1.28. The values were 1.0 eV off, and the worst, one each of TiO₂ and ZnO, 2.5 eV. Three changes of channel on silica were 0.95 eV off, against 0.57. Six conduction edges by internal photoemission were from 0.4 eV too low to 1.4 eV too high. These figures are from before hydrogen was tethered to the anions in the melt. The channel's gap, which the barrier for electrons subtracts, is unchecked, as are the density, the permittivity and the bonds.", "properties": {}}, "caveats": ["The barriers rest on the dipoles of the film's faces, which the potential and the assumed amount of hydrogen set, and the standard errors leave that out. The potential feels no long-range field, and nothing keeps a film unpolarised. So a stack's barriers are for the film's middle, between faces whose own can differ by 2 eV. An insulator that is grown on a sheet may meet it quite differently, and its screening of the sheet's gap isn't included.", "A stack has a gap if r²SCAN gives it over 0.3 eV at its one k-point. The others are averaged in, and the mean is unsound if they are the majority.", "By our own rule, a cell is partly crystallised if its cations' strongest Bragg peak is over half a perfect crystal's. Glassy ones have 0.15 to 0.4 of it, and some lie between.", "The hybrid's gaps of these glasses can miss those of real films by about 2 eV either way. Silica's is 9.9 eV against a measured 8.9 (Afanas'ev and Stesmans, 2000).", "The quick quench leaves defects in some films, such as molecules of water, or silicon with under four anions."], "this_stack": {"electron_barrier_ev": 4.197, "hole_barrier_ev": 3.225, "r2scan_gap_at_one_k_point_ev": 0.025}, "mean_of_all_stacks": {"electron_barrier_ev": 2.487, "hole_barrier_ev": 4.941, "percent_with_a_gap": 81.25}, "partly_crystallised": false, "strongest_bragg_peak_of_the_cations": 0.19, "closest_pair_across_without_hydrogen": {"atoms": "Se–O", "angstrom": 2.87}, "hydrogens_on_no_anion": 0, "oxygens_with_two_or_more_hydrogens": 1, "silicons_with_under_four_anions": 0, "quench_ps": 13.8, "structure_from_learned_potential": {"lattice_angstrom": [[11.46, 0.0, 0.0], [-5.73, 9.924, 0.0], [0.0, 0.0, 26.958]], "sites_fractional": [["Mo", 0.1725, 0.6594, 0.0583], ["Se", 0.8379, 0.3259, 0.9967], ["Se", 0.8379, 0.3269, 0.1195], ["Mo", 0.338, 0.9941, 0.0598], ["Se", 0.0055, 0.6599, 0.9967], ["Se", 0.0059, 0.6584, 0.118], ["Mo", 0.1707, 0.1594, 0.0591], ["Se", 0.838, 0.826, 0.997], ["Se", 0.8385, 0.8277, 0.1193], ["Mo", 0.3377, 0.4928, 0.0592], ["Se", 0.0051, 0.16, 0.997], ["Se", 0.0034, 0.1598, 0.1202], ["Mo", 0.5052, 0.8276, 0.0592], ["Se", 0.1722, 0.4925, 0.9971], ["Se", 0.1704, 0.4926, 0.1204], ["Mo", 0.505, 0.3268, 0.0593], ["Se", 0.1724, 0.9935, 0.9976], ["Se", 0.1694, 0.9923, 0.1207], ["Mo", 0.6719, 0.6598, 0.059], ["Se", 0.3382, 0.3268, 0.9978], ["Se", 0.3377, 0.3261, 0.1207], ["Mo", 0.838, 0.9939, 0.0583], ["Se", 0.5046, 0.6596, 0.9983], ["Se", 0.5053, 0.6604, 0.1206], ["Mo", 0.6716, 0.1602, 0.0587], ["Se", 0.3382, 0.8291, 0.9985], ["Se", 0.3378, 0.8262, 0.1206], ["Mo", 0.8377, 0.4923, 0.0579], ["Se", 0.5039, 0.16, 0.998], ["Se", 0.5058, 0.1611, 0.1208], ["Mo", 0.005, 0.8266, 0.0584], ["Se", 0.6702, 0.4929, 0.9971], ["Se", 0.6729, 0.4937, 0.1203], ["Mo", 0.0042, 0.326, 0.0585], ["Se", 0.6707, 0.9933, 0.9974], ["Se", 0.6724, 0.9945, 0.1201], ["O", 0.7734, 0.2255, 0.4811], ["Si", 0.6432, 0.2073, 0.3386], ["O", 0.4936, 0.8771, 0.7378], ["O", 0.2165, 0.3342, 0.43], ["O", 0.2969, 0.6951, 0.6492], ["O", 0.5613, 0.1679, 0.6627], ["O", 0.5901, 0.1386, 0.7509], ["O", 0.7698, 0.9661, 0.4931], ["Si", 0.5919, 0.6137, 0.4499], ["Si", 0.1302, 0.3726, 0.6284], ["O", 0.8634, 0.1133, 0.7386], ["Si", 0.834, 0.9357, 0.5417], ["P", 0.6029, 0.1217, 0.8081], ["O", 0.1354, 0.5381, 0.38], ["O", 0.5337, 0.9349, 0.6369], ["Si", 0.8493, 0.2937, 0.4302], ["O", 0.1748, 0.681, 0.4586], ["O", 0.249, 0.1396, 0.5402], ["O", 0.3154, 0.9644, 0.6672], ["O", 0.4687, 0.8112, 0.9052], ["Si", 0.9737, 0.6419, 0.2423], ["O", 0.6741, 0.849, 0.6768], ["O", 0.8541, 0.2402, 0.2348], ["O", 0.6333, 0.2365, 0.8396], ["Si", 0.0493, 0.76, 0.3417], ["Si", 0.5561, 0.9221, 0.2878], ["O", 0.8108, 0.9011, 0.3668], ["Si", 0.1324, 0.116, 0.5799], ["O", 0.6287, 0.3682, 0.7215], ["O", 0.1092, 0.4952, 0.6044], ["O", 0.4716, 0.1327, 0.4989], ["O", 0.6083, 0.8973, 0.4171], ["O", 0.0761, 0.0137, 0.8761], ["O", 0.3183, 0.1807, 0.4478], ["O", 0.9549, 0.7475, 0.7815], ["O", 0.4192, 0.018, 0.5802], ["O", 0.5987, 0.6688, 0.3933], ["P", 0.8079, 0.2707, 0.5393], ["O", 0.2332, 0.5841, 0.2921], ["P", 0.4128, 0.258, 0.3239], ["O", 0.9853, 0.0483, 0.5548], ["Si", 0.3136, 0.093, 0.4957], ["Si", 0.6486, 0.8214, 0.375], ["O", 0.1087, 0.7514, 0.6271], ["O", 0.7931, 0.0983, 0.6455], ["P", 0.6436, 0.2543, 0.7079], ["Si", 0.4562, 0.0197, 0.6377], ["Si", 0.8802, 0.7482, 0.4835], ["O", 0.9045, 0.9264, 0.2405], ["Si", 0.1248, 0.4659, 0.328], ["O", 0.0178, 0.7451, 0.875], ["O", 0.4109, 0.734, 0.8185], ["O", 0.9576, 0.25, 0.415], ["O", 0.0074, 0.6766, 0.3925], ["O", 0.665, 0.9676, 0.2427], ["Si", 0.9579, 0.9385, 0.3884], ["O", 0.4576, 0.6475, 0.7146], ["O", 0.4744, 0.4576, 0.4546], ["O", 0.7201, 0.9016, 0.5837], ["Si", 0.4004, 0.8489, 0.7858], ["O", 0.7378, 0.6274, 0.4622], ["O", 0.0238, 0.6384, 0.718], ["O", 0.1993, 0.7912, 0.3251], ["Si", 0.2473, 0.7311, 0.2796], ["O", 0.8907, 0.4777, 0.2305], ["O", 0.5874, 0.0558, 0.3185], ["O", 0.8993, 0.0104, 0.8213], ["O", 0.392, 0.3395, 0.3678], ["O", 0.2704, 0.4566, 0.6604], ["O", 0.9749, 0.4145, 0.3039], ["Si", 0.0613, 0.5859, 0.4192], ["O", 0.7991, 0.5345, 0.8425], ["O", 0.7924, 0.2852, 0.7017], ["Si", 0.7881, 0.0091, 0.783], ["O", 0.0691, 0.8704, 0.7034], ["O", 0.9459, 0.6634, 0.299], ["O", 0.5639, 0.7158, 0.4847], ["O", 0.8045, 0.3959, 0.549], ["O", 0.0531, 0.0989, 0.3888], ["O", 0.7065, 0.0698, 0.8144], ["O", 0.7399, 0.2432, 0.3857], ["O", 0.1364, 0.7002, 0.2349], ["Si", 0.578, 0.7994, 0.7239], ["O", 0.2466, 0.7945, 0.7722], ["Si", 0.5246, 0.0544, 0.5336], ["O", 0.9282, 0.4547, 0.4388], ["O", 0.596, 0.7202, 0.864], ["O", 0.4021, 0.8383, 0.2659], ["Si", 0.6119, 0.8761, 0.4767], ["O", 0.2868, 0.128, 0.3144], ["Si", 0.1293, 0.6392, 0.7589], ["O", 0.5755, 0.8198, 0.3237], ["Si", 0.1564, 0.8991, 0.6514], ["O", 0.9926, 0.7113, 0.5013], ["O", 0.9137, 0.7125, 0.207], ["O", 0.0187, 0.3018, 0.6725], ["P", 0.9542, 0.7288, 0.723], ["O", 0.8242, 0.6772, 0.6993], ["O", 0.5196, 0.9251, 0.5059], ["O", 0.0398, 0.5801, 0.8088], ["O", 0.4635, 0.9887, 0.8191], ["P", 0.4465, 0.692, 0.8695], ["O", 0.1345, 0.0087, 0.6206], ["O", 0.8411, 0.8008, 0.5326], ["Si", 0.1765, 0.6607, 0.6075], ["O", 0.6698, 0.1424, 0.5599], ["Si", 0.0892, 0.253, 0.3934], ["O", 0.3473, 0.5587, 0.8872], ["O", 0.2298, 0.9273, 0.4927], ["O", 0.5204, 0.2291, 0.3523], ["O", 0.731, 0.3141, 0.2934], ["O", 0.9228, 0.2554, 0.5563], ["O", 0.0287, 0.887, 0.3485], ["Si", 0.3095, 0.5932, 0.6891], ["O", 0.4779, 0.3468, 0.2803], ["Si", 0.8697, 0.2002, 0.6892], ["O", 0.9454, 0.8694, 0.4419], ["Si", 0.9497, 0.6481, 0.8279], ["O", 0.1303, 0.3309, 0.3391], ["O", 0.2099, 0.7212, 0.5512], ["P", 0.0268, 0.1003, 0.8556], ["O", 0.6885, 0.8522, 0.7696], ["Si", 0.1539, 0.7648, 0.503], ["P", 0.8616, 0.3526, 0.264], ["Si", 0.3547, 0.3274, 0.4263], ["O", 0.1559, 0.2602, 0.601], ["Si", 0.6797, 0.9471, 0.633], ["O", 0.2036, 0.5651, 0.7352], ["H", 0.9047, 0.7868, 0.2219], ["H", 0.8228, 0.931, 0.2452], ["H", 0.727, 0.065, 0.2388], ["H", 0.9611, 0.9706, 0.2688], ["H", 0.6053, 0.6512, 0.8468], ["H", 0.7545, 0.4422, 0.831], ["H", 0.0441, 0.8398, 0.8729], ["H", 0.5088, 0.8985, 0.8895]]}, "structure_after_r2scan": {"lattice_angstrom": [[11.46, 0.0, 0.0], [-5.73, 9.924, 0.0], [0.0, 0.0, 26.958]], "sites_fractional": [["Mo", 0.2134, 0.6548, 0.0536], ["Se", 0.8792, 0.3231, 0.9922], ["Se", 0.8785, 0.3242, 0.116], ["Mo", 0.3811, 0.9917, 0.0543], ["Se", 0.0477, 0.6571, 0.9914], ["Se", 0.0481, 0.6578, 0.1143], ["Mo", 0.213, 0.1556, 0.0537], ["Se", 0.8789, 0.8238, 0.9911], ["Se", 0.8794, 0.8254, 0.1141], ["Mo", 0.3809, 0.4914, 0.0539], ["Se", 0.048, 0.1595, 0.9919], ["Se", 0.0468, 0.1568, 0.1159], ["Mo", 0.5454, 0.8245, 0.0537], ["Se", 0.2113, 0.4871, 0.9927], ["Se", 0.2135, 0.4899, 0.1161], ["Mo", 0.5457, 0.3243, 0.0537], ["Se", 0.2142, 0.9901, 0.9918], ["Se", 0.2119, 0.9888, 0.1156], ["Mo", 0.7134, 0.6559, 0.0534], ["Se", 0.3793, 0.3238, 0.9919], ["Se", 0.3792, 0.3234, 0.1156], ["Mo", 0.8818, 0.9927, 0.0531], ["Se", 0.5472, 0.658, 0.9922], ["Se", 0.5478, 0.6583, 0.1155], ["Mo", 0.713, 0.1561, 0.0542], ["Se", 0.3782, 0.8238, 0.9924], ["Se", 0.3791, 0.8232, 0.1159], ["Mo", 0.8811, 0.4915, 0.0534], ["Se", 0.547, 0.1574, 0.9922], ["Se", 0.5472, 0.1584, 0.116], ["Mo", 0.0452, 0.8237, 0.053], ["Se", 0.7133, 0.4897, 0.9915], ["Se", 0.7139, 0.4905, 0.1155], ["Mo", 0.0447, 0.3235, 0.0546], ["Se", 0.7137, 0.9913, 0.9922], ["Se", 0.7141, 0.9899, 0.1156], ["O", 0.7638, 0.2216, 0.4824], ["Si", 0.6375, 0.2096, 0.3395], ["O", 0.4763, 0.8846, 0.74], ["O", 0.2036, 0.3306, 0.4327], ["O", 0.2855, 0.697, 0.6519], ["O", 0.5485, 0.1694, 0.6621], ["O", 0.5946, 0.1501, 0.7496], ["O", 0.7596, 0.9657, 0.4976], ["Si", 0.5805, 0.6132, 0.4526], ["Si", 0.122, 0.3749, 0.6323], ["O", 0.8433, 0.1313, 0.744], ["Si", 0.8243, 0.9339, 0.5457], ["P", 0.5828, 0.1346, 0.8073], ["O", 0.131, 0.5347, 0.3835], ["O", 0.5229, 0.935, 0.6387], ["Si", 0.8414, 0.2915, 0.4315], ["O", 0.1649, 0.685, 0.4594], ["O", 0.2392, 0.1421, 0.5427], ["O", 0.3046, 0.9641, 0.6697], ["O", 0.5495, 0.8599, 0.8941], ["Si", 0.9707, 0.6357, 0.2411], ["O", 0.6574, 0.8478, 0.6821], ["O", 0.8527, 0.2342, 0.2406], ["O", 0.6128, 0.2521, 0.8371], ["Si", 0.0368, 0.7526, 0.3415], ["Si", 0.5481, 0.9229, 0.2897], ["O", 0.8018, 0.8977, 0.3693], ["Si", 0.123, 0.1183, 0.5827], ["O", 0.6109, 0.3707, 0.72], ["O", 0.0994, 0.4956, 0.6075], ["O", 0.4589, 0.1307, 0.5009], ["O", 0.6025, 0.8987, 0.4202], ["O", 0.0739, 0.0212, 0.8656], ["O", 0.3071, 0.1793, 0.4501], ["O", 0.9347, 0.7478, 0.7818], ["O", 0.4061, 0.0141, 0.5819], ["O", 0.5865, 0.6677, 0.396], ["P", 0.796, 0.2688, 0.5397], ["O", 0.2304, 0.5819, 0.2956], ["P", 0.4056, 0.2608, 0.3271], ["O", 0.9753, 0.0489, 0.5582], ["Si", 0.3012, 0.0923, 0.4983], ["Si", 0.64, 0.8213, 0.3776], ["O", 0.098, 0.7524, 0.6292], ["O", 0.7807, 0.0965, 0.6497], ["P", 0.6331, 0.2619, 0.7058], ["Si", 0.4442, 0.0185, 0.6395], ["Si", 0.8687, 0.7461, 0.4862], ["O", 0.862, 0.8871, 0.2372], ["Si", 0.1204, 0.464, 0.331], ["O", 0.9993, 0.7519, 0.8756], ["O", 0.3879, 0.7565, 0.8243], ["O", 0.9452, 0.2425, 0.4158], ["O", 0.9914, 0.6634, 0.3912], ["O", 0.6535, 0.9659, 0.2437], ["Si", 0.9489, 0.9337, 0.3903], ["O", 0.4408, 0.6529, 0.7213], ["O", 0.4622, 0.4571, 0.4578], ["O", 0.713, 0.8993, 0.5888], ["Si", 0.3792, 0.8624, 0.7865], ["O", 0.7257, 0.6257, 0.4651], ["O", 0.0027, 0.6366, 0.719], ["O", 0.1878, 0.7844, 0.3265], ["Si", 0.2408, 0.7267, 0.2818], ["O", 0.8888, 0.4706, 0.2313], ["O", 0.5784, 0.0579, 0.3196], ["O", 0.8807, 0.031, 0.8273], ["O", 0.3829, 0.3393, 0.3712], ["O", 0.2598, 0.4591, 0.6654], ["O", 0.9704, 0.4171, 0.3077], ["Si", 0.0532, 0.5834, 0.4205], ["O", 0.7832, 0.5376, 0.8452], ["O", 0.7829, 0.2991, 0.6967], ["Si", 0.7697, 0.0245, 0.7877], ["O", 0.0573, 0.8718, 0.7052], ["O", 0.9382, 0.6641, 0.2964], ["O", 0.5541, 0.7157, 0.4877], ["O", 0.8013, 0.3992, 0.5482], ["O", 0.0454, 0.0943, 0.3908], ["O", 0.6776, 0.0734, 0.8201], ["O", 0.7318, 0.2441, 0.3874], ["O", 0.1331, 0.6929, 0.2362], ["Si", 0.5616, 0.8056, 0.7294], ["O", 0.2254, 0.8013, 0.7709], ["Si", 0.5119, 0.0526, 0.5356], ["O", 0.9238, 0.4513, 0.4421], ["O", 0.5437, 0.6715, 0.8451], ["O", 0.3941, 0.8374, 0.2685], ["Si", 0.6033, 0.876, 0.4796], ["O", 0.2822, 0.1287, 0.317], ["Si", 0.1109, 0.6432, 0.7601], ["O", 0.568, 0.823, 0.3267], ["Si", 0.1457, 0.8999, 0.6537], ["O", 0.9796, 0.7066, 0.5037], ["O", 0.9149, 0.7005, 0.2016], ["O", 0.0079, 0.302, 0.6753], ["P", 0.9372, 0.7306, 0.7235], ["O", 0.8107, 0.686, 0.698], ["O", 0.5098, 0.9245, 0.5085], ["O", 0.0237, 0.5858, 0.8105], ["O", 0.4378, 0.0091, 0.8148], ["P", 0.4503, 0.7201, 0.8695], ["O", 0.126, 0.0114, 0.6233], ["O", 0.8318, 0.7998, 0.5357], ["Si", 0.1657, 0.6614, 0.6098], ["O", 0.6576, 0.1465, 0.5614], ["Si", 0.0786, 0.2475, 0.3951], ["O", 0.3492, 0.6239, 0.9037], ["O", 0.2156, 0.9267, 0.4958], ["O", 0.5177, 0.237, 0.3534], ["O", 0.7273, 0.316, 0.2948], ["O", 0.9103, 0.2545, 0.5588], ["O", 0.0178, 0.88, 0.3507], ["Si", 0.2958, 0.5965, 0.6933], ["O", 0.4636, 0.3512, 0.2833], ["Si", 0.8561, 0.2074, 0.6909], ["O", 0.9354, 0.8662, 0.4444], ["Si", 0.9315, 0.652, 0.8293], ["O", 0.1224, 0.3266, 0.3413], ["O", 0.1977, 0.7195, 0.5531], ["P", 0.0408, 0.1083, 0.8359], ["O", 0.673, 0.8677, 0.7746], ["Si", 0.1414, 0.7637, 0.5049], ["P", 0.8595, 0.3502, 0.2668], ["Si", 0.3429, 0.3264, 0.4295], ["O", 0.1467, 0.2623, 0.6044], ["Si", 0.6683, 0.9449, 0.6373], ["O", 0.1858, 0.5681, 0.7378], ["H", 0.8862, 0.7624, 0.2154], ["H", 0.7826, 0.8966, 0.24], ["H", 0.7216, 0.0623, 0.2412], ["H", 0.9151, 0.9305, 0.2663], ["H", 0.5226, 0.5817, 0.8542], ["H", 0.7337, 0.4455, 0.8334], ["H", 0.0278, 0.8469, 0.872], ["H", 0.5948, 0.9385, 0.8725]]}, "definitions": "The barrier for holes is the channel's valence edge less the insulator's, and that for electrons is the insulator's conduction edge less the channel's. By our own rule, the glass's valence edge passes over one filled level for every 20 anions, which in oxides usually puts it 0.2 to 0.7 eV under the highest, and with nitrogen can put it further. Its conduction edge passes over up to as many empty levels that are spread over fewer than ten atoms.", "run_times": ["r²SCAN and HSE06 on the channel in our DFT code, 2 runs (3 to 12 atoms): 10 to 58 s each on 16 vCPUs (AMD EPYC).", "melt, quench and vibrations of the glass with PET-MAD, 6 runs (124 atoms): 1,257 to 6,115 s each on 4 vCPUs (AMD EPYC, Intel Xeon).", "r²SCAN relaxation of the glass in our DFT code, 6 runs (124 atoms): 129 to 330 s each on 16 vCPUs (AMD EPYC, Intel Xeon).", "levels of the glass in our DFT code, once with HSE06 and twice with dielectric-dependent PBE0, 6 runs (124 atoms): 301 to 378 s each on 16 vCPUs (AMD EPYC).", "melt and quench of the film with PET-MAD, 16 runs (136 atoms): 2,021 to 2,510 s each on 4 vCPUs (AMD EPYC).", "relaxation of the sheet on the film with PET-MAD and D3, 16 runs (172 atoms): 573 to 1,009 s each on 4 vCPUs (AMD EPYC).", "r²SCAN+rVV10 relaxation of the stack in our DFT code, 16 runs (172 atoms): 79 to 192 s each on 16 vCPUs (AMD EPYC, Intel Xeon)."]}